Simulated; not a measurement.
{"formula": "MgGa5", "space_group": "Cmmm", "property": "optical response and colour of a metal", "method": {"name": "r²SCAN", "program": "dft", "known_error": "In our tests on 21 metals, its reflectance near 633 nm missed the measured one by 4 percentage points in the median, but by 19 to 28 in copper, TiN and AuAl₂, and in an earlier test by 38 in VN."}, "notes": ["The spectrum is that of independent particles, without local fields or spin–orbit coupling. The free electrons' damping isn't calculated, but taken as 0.1 eV. The transitions between bands are smeared by 0.1 eV, and their lifetimes, which would smooth peaks and dips, are left out.", "A reflectance is a flat surface's at normal incidence, and the colour is that of its mirror reflection in daylight. They and ε are means over polarisations. The film is free-standing and has that mean ε, and the sunlight is AM1.5G. The sphere is far smaller than the wavelength, and a value for a range is a mean over photon energy.", "The lowest plasmon is taken as the first energy at which ε₁ rises through zero with an ε₂ under 2, or under 5 if that zero is sharp. The strongest peak of energy loss can lie far higher. Over 8 eV ε₁ often grazes zero, so the plasmon can be many eV wide, and another zero could have counted. Its energy hasn't been tested against measurement."], "values": {"unscreened_plasma_energy_of_free_electrons_eV": 9.54, "least_unscreened_plasma_energy_over_polarisations_eV": 8.87, "polarisation_of_plasmon_and_onset": "along c", "lowest_plasmon_eV": 13.67, "interband_onset_eV": null, "reflectance_percent": {"450 nm": 91, "550 nm": 91, "633 nm": 91, "650 nm": 91}, "permittivity_at_633_nm": {"ε1": -56, "ε2": 22}, "interband_ε2": {"0.5 eV": 142, "0.75 eV": 144, "1 eV": 130, "1.25 eV": 83, "1.5 eV": 51, "2 eV": 20, "3 eV": 6.1, "5 eV": 1.2}, "plasmonic_quality_−ε1/ε2_at_633_nm": 2.5, "colour_CIELAB": {"L*": 96, "a*": 0, "b*": 0, "C*": 0}, "sunlight_absorbed_by_an_opaque_piece_percent": 10, "daylight_through_a_10_nm_film_percent": 9, "width_of_hyperbolic_range_eV": 0.0, "absorption_of_a_small_sphere_in_water_um2_per_um3": {"400 to 700 nm": 2.6, "700 to 1350 nm": 0.75}, "mean_interband_ε2_from_800_to_2500_nm": 111}, "structure": {"cell": {"a": 4.215, "b": 12.451, "c": 4.088}, "sites": [["Mg", "2a", 0, 0, 0], ["Ga", "2c", 0.5, 0, 0.5], ["Ga", "4i", 0, 0.3326, 0], ["Ga", "4j", 0, 0.1705, 0.5]], "relaxed_in": "r²SCAN", "starting_structure": "a calculated one from the Alexandria database"}, "ground_state": {"method": "r²SCAN", "program": "dft", "energy_above_hull_meV_per_atom": 109, "magnetic_order": "none"}, "notes_on_the_results": {"notes": ["The free electrons' plasma energy is 9.54 eV (9.7 along a, 8.9 along b and 10.0 along c). The plasmon is given for light polarised along c, where the crystal conducts best. With the transitions between bands, the lowest plasmon lies at 13.67 eV, where that polarisation's ε₁ rises through zero and ε₂, with the free electrons' part, is 0.06.", "For light polarised along c, the ε₂ of the transitions between bands is already over 1 at 0.3 eV, the lowest energy that is looked at, so no onset is given. A clear window, in which it stays under 1 just above the plasmon, is looked for only where the plasmon lies under 5 eV.", "The absorption of a small sphere of it in water has no strong, clear peak between 0.5 and 5 eV, but rises to 28 μm² per μm³ by 5 eV. The sphere's plasmon needs ε₁ near −3.5 and a small ε₂."]}, "run_times": {"this_property": ["r²SCAN single point with independent-particle optics (6 atoms, 540 k-points, 270-point k-mesh for the optics, 72 bands, k·p interpolation between the k-points): 78 s on 4 vCPUs (AMD EPYC)."]}}